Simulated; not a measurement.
{"formula": "K2TlSc3F12", "space_group": "R-3m", "property": "band gap", "method": {"name": "HSE06, without phonons or spin–orbit coupling, but for the values that name the coupling", "program": "dft", "known_error": "In our tests on ten halides of Tl or Pb, HSE06 without spin–orbit coupling missed the measured gap by 0.3 eV on average, either way."}, "notes": ["The change that spin–orbit coupling makes to the gap is from HSE06 made self-consistent with it.", "In our tests on five halides of Tl or Pb, HSE06's gap with the coupling was 0.4 to 1.0 eV narrower than the measured one.", "Coordinates of k are in the reciprocal axes of the conventional cell."], "values": {"band_gap_eV": 6.49, "gap_type": "indirect", "valence_top_at": "zone-boundary point k = (0, 0.5, 1)", "conduction_bottom_at": "zone-boundary point k = (0, 0, 1.5)", "least_direct_gap_eV": 6.52, "least_direct_gap_at": "zone-boundary point k = (0, 0, 1.5)", "band_gap_with_spin_orbit_eV": 6.27, "least_direct_gap_with_spin_orbit_eV": 6.3}, "structure": {"cell": {"a": 7.781, "c": 18.424}, "sites": [["K", "6c", 0, 0, 0.3652], ["Tl", "3a", 0, 0, 0], ["Sc", "9d", 0.5, 0, 0.5], ["F", "18h", 0.1248, 0.8752, 0.1505], ["F", "18h", 0.1413, 0.8587, 0.7283]], "relaxed_in": "r²SCAN", "starting_structure": "a calculated one from the Alexandria database"}, "ground_state": {"method": "r²SCAN", "program": "dft", "energy_above_hull_meV_per_atom": 50, "band_gap_eV": 5.5, "band_gap_with_spin_orbit_eV": 5.46, "magnetic_order": "none"}, "run_times": {"this_property": ["HSE06 single point with band energies, 2 runs (18 atoms, 16 k-points): 12 s (bands at 1 k-point) and 14 s (bands at 2 k-points) on 16 vCPUs (Intel Xeon).", "HSE06+SOC single point with band energies (18 atoms, 16 k-points, bands at 1 k-point): 67 s on 32 vCPUs (Intel Xeon).", "Together these used 43 vCPU-minutes."]}}